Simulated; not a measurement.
{"formula": "HfAu3", "space_group": "Pmmn", "property": "relaxed structure and ground state", "method": {"name": "BEEF-vdW", "program": "VASP 6.6.1", "in_general": "The crystal is relaxed with density functional theory in VASP, a plane-wave PAW code, using BEEF-vdW, a nonlocal van der Waals functional that was trained on molecules, solids and surfaces, with spin. DFT starts from a learned potential's guess (PET-MAD or PET-OMat) where that lies near the starting structure, and from the starting structure too where the guess goes far. A few collinear magnetic orders are tried wherever a moment survives, and the relaxation keeps the starting symmetry unless such an order lowers it. All this is at 0 K, for perfectly ordered crystals, without zero-point energy, spin–orbit coupling or a Hubbard U. VASP gives the energies, forces and stresses, and our own optimiser moves the atoms and the cell, with the stress corrected for the finite cutoff."}, "values": {"volume_Å3_per_atom": 18.75, "density_g_per_cm3": 17.04, "formation_energy_eV_per_atom": -0.409, "band_gap_eV": 0.0, "magnetic_order": "none"}, "structure": {"origin_choice": 2, "cell": {"a": 4.879, "b": 6.157, "c": 4.992}, "sites": [["Hf", "2a", 0.25, 0.25, 0.1621], ["Au", "2b", 0.25, 0.75, 0.1561], ["Au", "4e", 0.25, 0.5005, 0.666]], "relaxed_in": "BEEF-vdW", "starting_structure": "a calculated one from the Materials Project", "before_relaxation": {"space_group": "Pmmn", "origin_choice": 2, "cell": {"a": 4.835, "b": 6.029, "c": 4.912}, "sites": [["Hf", "2a", 0.25, 0.25, 0.1597], ["Au", "2b", 0.25, 0.75, 0.1541], ["Au", "4e", 0.25, 0.5019, 0.6632]]}}, "notes_on_the_results": {"notes": ["Relaxed HfAu₃: space group Pmmn, 8 atoms in the primitive cell, 18.75 Å³ per atom, 17.04 g/cm³", "Neighbours: Hf has 12 Au at 2.91 to 3.08 Å [anticuboctahedron]. Au1 has 8 Au (2 at 2.89, 2 at 2.97 and 4 at 3.02 Å) and 4 Hf (2 at 2.91 and 2 at 3.08 Å) [anticuboctahedron]. Au2 has 8 Au at 2.89 to 3.09 Å and 4 Hf (1 at 2.92, 1 at 2.95 and 2 at 3.01 Å) [anticuboctahedron].", "Formation energy: −0.409 eV per atom, from hcp Hf (space group P6_3/mmc) and fcc Au (space group Fm-3m).", "Magnetism: no moments. No lower state came from starting with parallel spins.", "Band gap (BEEF-vdW): none, so it is a metal. The density of states at the Fermi level, averaged over about 0.1 eV, is 0.46 per eV per atom."]}, "run_times": {"this_calculation": ["VASP, BEEF-vdW single point, 4 runs (8 atoms): from 56 s (36 k-points, spin-polarised, light settings) to 3.3 min (150 k-points, spin-polarised, light settings) on 16 vCPUs, summing to 7.1 min.", "The learned potential PET-OMat, finite-difference Hessian to precondition DFT's relaxation, 2 runs (8 atoms): 11 to 13 s each on 4 vCPUs (AMD EPYC).", "VASP, BEEF-vdW relaxation, 2 runs (8 atoms, 3 steps): 5.0 min (150 k-points) and 8.3 min (300 k-points) on 16 vCPUs.", "VASP, BEEF-vdW single point with band energies (8 atoms, 300 k-points, bands at 170 k-points): 5.7 min on 16 vCPUs (AMD EPYC).", "Together these used 7.0 vCPU-hours."]}}